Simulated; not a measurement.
{"property": "XPS core-level shifts at a defect", "host": "diamond", "formula": "C", "space_group": "Fd-3m", "defect": "a vacancy of C next to an interstitial H", "symbol": "v_C–H_i(-3)", "charge": -3, "series": ["Core-level shifts of the host's atoms around an interstitial guest next to a vacancy of C in diamond"], "method": "Every value is calculated by DFT, and not measured, in the plane-wave PAW program VASP 6.6.1. The cell has 216 sites, on a lattice from r²SCAN in our DFT code, with one mean-value k-point, a cutoff of 410 eV and the PAW files C and H. The start is the lowest state of this charge in an earlier search of many sites, shapes and spins, in r²SCAN and HSE06. Its relaxation is in the meta-GGA r²SCAN, as a closed shell. That state's bonds, charges and core levels are used to choose at most three atoms, within 5.5 Å of the defect. On that structure, r²SCAN, the screened hybrid HSE06 and the GGA PBEsol give each one's binding energy as the difference of two total energies (ΔSCF), without and with a whole core hole. Its electron leaves the cell, the valence electrons relax, and the atoms and the other core electrons are held. The hole has no spin, and there is no spin–orbit coupling. Such an energy holds a constant of the PAW file, so only its shift is given, from a reference in the same supercell. Our own code aligns each cell with the perfect one by its far atoms' core levels, and takes out the potential of a charged defect's images, as Kumagai and Oba's point charges (Phys. Rev. B 89, 195205) in the crystal's calculated static permittivity. The warm-ups start from neutral atoms' density, which in a charged cell draws a harmless warning from VASP's mixer (BRMIX).", "definitions": "A positive shift is to a higher binding energy. It's that between two peaks of one sample, with one Fermi level, in the limit of few defects. A defect that moves the Fermi level also moves all the peaks together, which isn't counted. A charged defect's own potential is counted, with no screening by free carriers or by a nearby defect of the other sign. The initial-state part is from the Kohn–Sham core level in the ground state, and the screening part is the rest, which is negative where the electrons screen the hole better than at the reference. The final state is the one that an SCF with a closed shell reached, and there are no satellites, widths or intensities. Few atoms lie beside a dilute defect, so a shift doesn't show that its peak could be seen. A small v is a vacancy.", "lab_check": "This method missed its lab check, whose mark was a mean miss of 25%. On 36 shifts of a host's atom with one or two known bonds changed, r²SCAN's mean miss was 0.63 eV, or 56% of the measured shifts' mean size (59% in HSE06 and 52% in PBEsol). Of the 34 that were measured at 0.3 eV or more, it gave 33 the right sign and 1 almost no shift, but it gave the smaller shift of Si–H in silicon the wrong sign. All are lines of O, C, Si, Ge or As, so no metal's line was checked, and none was measured at a lone defect in a bulk crystal. They are of the same bond at a surface, at an interface or in a film, where its strain, screening and charge differ. Our shift was too large in 13 of the 14 where our defect was charged (mostly O–H), and too small in 15 of the 22 where it was neutral. On 6 shifts between two forms of a guest, mostly in heavily doped or implanted samples, r²SCAN's mean miss was 2.55 eV (89%), with every sign right. Most of that miss is from two shifts in SiO₂ between forms of opposite charge, which it made about 2.5 times too large.", "known_error": "In our tests in r²SCAN, a cell about twice as large moved 35 shifts at 16 charged defects by a mean 0.02 eV (1.5% of their mean size) and at most 0.08, and 12 shifts at 6 neutral ones by a mean 0.04 eV (6%) and at most 0.15, at a deep defect in silicon. A cutoff of 600 eV with harder PAW files for the light elements moved 20 shifts by a mean 0.01 eV (0.7%). Like atoms' core levels in the perfect cells differ by up to 0.04 eV, and mostly by under 0.01, so a shift of under 0.1 eV means little. Searching 61 defects again, with three times the random moves, found a lower state at 7 of their 183 stable charges (4%).", "notes": ["H has no core level.", "With one k-point, atoms that should be alike beside a deep defect in silicon can differ in their places and shifts, and the most shifted of them is the one given. This host has shown the same error."], "lines": [{"line": "C 1s", "atom": "C2", "which": "the C whose bonds the defect changes most, or one of several such, which is on or near a site of its own, 1.1 Å from the nearest part of the defect", "neighbours_in_r²SCAN": "1 H at 1.11 Å and 3 C at 1.51 Å", "against": "the line of C in the perfect crystal", "shift_eV": {"r²SCAN": -4.11, "HSE06": -4.24, "PBEsol": -4.09}, "agreement_between_methods": "The three methods agree on the sign. They span 0.15 eV, or 4% of their mean size.", "parts_in_r²SCAN_eV": {"initial_state": -4.23, "screening": 0.12}, "alignment_and_images_included_in_r²SCAN_eV": -1.91, "reference_sites_in_r²SCAN": [{"neighbours": "4 C at 1.54 Å"}]}, {"line": "C 1s", "atom": "C4", "which": "of the C at and around the defect, the one with the largest initial-state shift, which is on or near a site of its own, 1.7 Å from the nearest part of the defect", "neighbours_in_r²SCAN": "3 C at 1.48 Å", "against": "the line of C in the perfect crystal", "shift_eV": {"r²SCAN": -6.07, "HSE06": -6.25, "PBEsol": -5.9}, "agreement_between_methods": "The three methods agree on the sign. They span 0.35 eV, or 6% of their mean size.", "parts_in_r²SCAN_eV": {"initial_state": -5.97, "screening": -0.1}, "alignment_and_images_included_in_r²SCAN_eV": -1.9, "reference_sites_in_r²SCAN": [{"neighbours": "4 C at 1.54 Å"}]}], "structure_in_r²SCAN": {"shape": "One H lies between the sites, with 1 C at 1.11 Å. A 4-fold site of C is empty, 0.52 Å from the H.", "largest_force_eV_per_Å": 0.02, "triplet_above_the_closed_shell_at_this_structure_and_k_point_eV": 1.59, "nearest_and_most_shifted_atoms": {"columns": "atom, x, y and z (Å from the defect's middle), and initial-state shift (eV; C 1s) from its own site in the perfect crystal, or for one of the defect's own atoms from its reference", "rows": ["H1 0.151 0.148 0.148 –", "C2 0.788 0.789 0.789 -4.23", "C3 0.808 -1.102 -1.102 -5.84", "C4 -1.105 -1.105 0.814 -5.97", "C5 -1.104 0.814 -1.105 -5.96", "C6 1.635 1.638 -0.135 -2.37", "C7 1.635 -0.135 1.638 -2.37", "C8 -0.137 1.636 1.637 -2.38", "C9 -0.124 -1.912 -1.912 -2.80", "C10 -1.916 -1.914 -0.120 -2.82", "C11 -1.916 -0.120 -1.914 -2.82", "C12 -1.919 -0.177 1.622 -2.76", "C13 -1.919 1.621 -0.176 -2.76", "C14 1.619 -1.917 -0.174 -2.73", "C15 1.619 -0.175 -1.917 -2.73", "C16 -0.178 -1.919 1.624 -2.75"]}, "primitive_cell_Å": ["0.0000 1.7799 -1.7799", "-1.7799 -1.7799 0.0000", "0.0000 1.7799 1.7799"], "supercell_matrix": [[-3, 0, 3], [-3, 0, -3], [-3, -6, -3]], "nearest_image_Å": 10.7}, "run_times": ["r²SCAN relaxation in VASP, with core levels and a triplet's single point (216 atoms): 258 s on 16 vCPUs (Intel Xeon).", "r²SCAN relaxation of the perfect cell in VASP, with core levels and Bader charges (216 atoms): 156 s on 16 vCPUs (AMD EPYC).", "r²SCAN single point in VASP, and its Bader charges in critic2 (216 atoms): 141 s on 16 vCPUs (AMD EPYC).", "r²SCAN single points without a core hole and with each, in VASP, from a semilocal warm-up, 2 runs (216 atoms): 201 to 235 s each on 16 vCPUs (AMD EPYC).", "HSE06 single point without a core hole, in VASP, from a semilocal warm-up, 2 runs (216 atoms): 320 to 385 s each on 16 vCPUs (AMD EPYC).", "HSE06 single point with a core hole, in VASP, from a semilocal warm-up, 3 runs (216 atoms): 252 to 341 s each on 16 vCPUs (AMD EPYC).", "PBEsol single points without a core hole and with each, in VASP, from a semilocal warm-up, 2 runs (216 atoms): 156 to 296 s each on 16 vCPUs (AMD EPYC).", "PBEsol single point without a core hole, in VASP, from a semilocal warm-up (216 atoms): 80 s on 16 vCPUs (AMD EPYC)."]}